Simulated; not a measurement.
{"formula": "CoCl2·H2O", "space_group": "Pna2_1", "property": "effective masses", "method": {"name": "r²SCAN+U+rVV10 without spin–orbit coupling or phonons, as the bare bands' conductivity masses, averaged over each edge's carriers at 300 K", "program": "The DFT code and BoltzTraP2 26.3.1"}, "notes": ["A carrier's mass is the harmonic mean over directions.", "The distance to the next band is the least at one k-point, among the states within 0.1 eV of the edge.", "The moments are held in their order, which a real crystal may have lost at 300 K. Another order, even of nearly the same energy, can halve or double a heavy mass.", "Values are capped at 50 mₑ. A heavier mass is only rough, and the interpolation's noise can make it far too light.", "These masses can depend strongly on the U, and with the same U two codes differed by a quarter in one of our tests. Real carriers in such a crystal may hop as small polarons, which are left out.", "Coordinates of k are in the reciprocal axes of the conventional cell.", "The remaining notes are on the crystal's structure and ground state.", "In our tests on five chlorides and bromides, the gap in r²SCAN with a U was up to 1.5 eV too narrow.", "r²SCAN+U+rVV10 can choose the wrong magnetic order, or give one to a crystal that really has none.", "With a U, an order of the d orbitals can distort a crystal far more than it really does."], "caution": "Some of these results are doubtful; see the notes after them.", "structure": {"cell": {"a": 8.766, "b": 11.14, "c": 3.503}, "sites": [["Co", "4a", 0.179, 0.0206, 0], ["O", "4a", 0.1646, 0.6513, 0.4928], ["H", "4a", 0.0549, 0.6402, 0.5158], ["H", "4a", 0.1899, 0.7362, 0.5119], ["Cl", "4a", 0.0316, 0.1281, 0.4977], ["Cl", "4a", 0.1892, 0.4101, 0.0025]], "relaxed_in": "r²SCAN+U+rVV10 (U = 2.3 eV on Co)", "starting_structure": "a measured one from the Crystallography Open Database"}, "values": {"electron_mass_mₑ": "over 50", "electron_masses_by_direction_mₑ": {"along a": 33, "along c": 36, "along b": "over 50"}, "electron_density_of_states_mass_mₑ": 21, "effective_density_of_conduction_states_at_300_K_per_cm3": 2.4e+21, "conduction_bottom_at": "near k = (0.5, 0.14, 0.26)", "distance_to_the_next_conduction_band_of_its_spin_eV": 0.0, "hole_mass_mₑ": 1.5, "hole_masses_by_direction_mₑ": {"along c": 0.51, "along a": 36, "along b": "over 50"}, "hole_density_of_states_mass_mₑ": 4.3, "effective_density_of_valence_states_at_300_K_per_cm3": 2.2e+20, "valence_top_at": "zone-boundary point k = (0.5, 0, 0)", "distance_to_the_next_valence_band_of_its_spin_eV": 0.09}, "ground_state": {"method": "r²SCAN+U+rVV10", "program": "dft", "energy_above_hull_meV_per_atom": 0, "magnetic_order": "antiferromagnetic"}, "notes_on_the_results": {"notes": ["Electrons, whose edge lies at a point near k = (0.5, 0.14, 0.26): 33.4 mₑ along a, 35.7 along c and 1800 along b, with a harmonic mean of 51. Their density-of-states mass, with all bands and valleys, is 21.0 mₑ. At the edge's own wavevector, the next band of its spin lies 0.13 eV higher. Among the states within 0.1 eV of the edge, that vertical distance falls to zero.", "Holes, whose edge lies at the zone-boundary point k = (0.5, 0, 0): 0.51 mₑ along c, 35.7 along a and over 6100 along b, with a harmonic mean of 1.51. Their density-of-states mass, with all bands and valleys, is 4.30 mₑ. At the edge's own wavevector, the next band of its spin lies 0.16 eV lower. Among the states within 0.1 eV of the edge, that vertical distance falls to about 0.09 eV.", "HSE06 puts the conduction bottom near k = (0.5, 0, 0.33), so the electrons' masses may differ from these.", "The remaining notes are on the crystal's structure and ground state.", "The crystal's relaxation began in space group Pnma with 24 atoms in the primitive cell, and didn't keep that symmetry."], "on_the_method": {"known_error": "We have no test on magnets or on bands as narrow as its electrons', whose masses depend strongly on the functional and the U, and whose real carriers often hop as small polarons."}}, "run_times": {"this_property": ["r²SCAN+U+rVV10 single point with band energies, 6 runs (24 atoms, 144 k-points, spin-polarised): from 27 s (bands at 1 k-point) to 1.8 min (bands at 320 k-points) on 16 vCPUs (AMD EPYC), summing to 7.2 min.", "BoltzTraP2, band interpolation and Boltzmann transport (24 atoms, 16 bands, 439 irreducible k-points): 10 s on 4 vCPUs (AMD EPYC).", "Together these used 1.9 vCPU-hours."]}}